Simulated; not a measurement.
{"formula": "CaCr2O4", "space_group": "Pnma", "property": "relaxed structure and formation energy", "method": {"name": "r²SCAN+U (U = 1 eV on Cr)", "program": "dft", "known_error": "On oxides and halides with a U in our tests, it missed measured formation enthalpies by 0.03 eV per atom and volumes by 1% on average. Its competing phases and elements may have used one too. Put on one zero, their energies agreed within 0.13 meV per atom in nine of ten, but about one magnetic run in fifty ended in another state."}, "notes": ["A learned potential took the relaxation's first steps, and DFT finished it. No distortion of lower symmetry was looked for, except any that an order of spins or orbitals brings, so the crystal may be unstable against one.", "The hull is built from a list of measured and predicted phases of these elements, in the same method. Most of those were relaxed by a learned potential and then loosely by DFT, which in a few left the potential's cell as it was.", "The energies of the metals with a U, and of O₂, F₂ and Cl₂, each have a shift that is fitted to measured formation enthalpies.", "A label such as Cr1 counts that element's sites, in the structure's order.", "The formation energy is relative to fcc Ca, Cr's fitted energy and O₂'s fitted energy.", "Its gap is called direct or indirect in the zone of the magnetic cell, which is twice as large as the crystal's primitive cell and folds its bands.", "In our tests on oxides, the gap in r²SCAN with a U missed measured ones by 0.5 eV on average, and was about as often too wide as too narrow.", "r²SCAN+U can choose the wrong magnetic order, or give one to a crystal that really has none."], "structure": {"cell": {"a": 9.091, "b": 2.967, "c": 10.64}, "sites": [["Ca", "4c", 0.2404, 0.25, 0.1594], ["Cr", "4c", 0.0596, 0.25, 0.3871], ["Cr", "4c", 0.0836, 0.25, 0.8991], ["O", "4c", 0.0827, 0.25, 0.573], ["O", "4c", 0.2977, 0.25, 0.839], ["O", "4c", 0.3833, 0.25, 0.525], ["O", "4c", 0.4726, 0.25, 0.2852]], "relaxed_in": "r²SCAN+U (U = 1 eV on Cr)", "before_relaxation": {"source": "a measured one from the Crystallography Open Database", "space_group": "Pnma", "cell": {"a": 9.094, "b": 2.96, "c": 10.639}, "sites": [["Ca", "4c", 0.2407, 0.25, 0.1594], ["Cr", "4c", 0.0597, 0.25, 0.3876], ["Cr", "4c", 0.0831, 0.25, 0.899], ["O", "4c", 0.0823, 0.25, 0.5738], ["O", "4c", 0.2993, 0.25, 0.8404], ["O", "4c", 0.3849, 0.25, 0.5243], ["O", "4c", 0.4715, 0.25, 0.286]]}}, "values": {"formation_energy_eV_per_atom": -2.709, "energy_above_hull_meV_per_atom": 0, "band_gap_eV": 3.18, "gap_is_direct": false, "least_direct_gap_eV": 3.19, "density_g_per_cm3": 4.82, "volume_Å3_per_atom": 10.25, "magnetic_order": "antiferromagnetic", "kind_of_order_is_decided_in_this_method": true, "net_moment_μB_per_formula_unit": 0.0, "dimensions_of_bonding": 3, "is_polar": false, "nearest_neighbours_Å": {"Cr–O": 1.98, "Ca–O": 2.35}, "neighbours": {"Ca": "8 O at 2.35 to 2.50 Å", "Cr1 and Cr2": "6 O at 1.98 to 2.05 Å [CrO₆ octahedron, angles 82 to 101°]", "O1, O3 and O4": "3 Cr at 1.98 to 2.02 Å and 2 Ca at 2.35 to 2.50 Å", "O2": "3 Cr (2 at 2.04 and 1 at 2.05 Å) and 2 Ca at 2.44 Å"}, "shortest_distances_of_other_pairs_Å": {"Ca–Cr": 2.93, "Ca–Ca": 2.97, "Cr–Cr": 2.97}, "lowest_mixture_of_other_formulas": [{"formula": "Cr2O3", "space_group": "R-3c", "share_of_atoms": 0.714, "formation_energy_eV_per_atom": -2.375, "structure_is_from": "the Materials Project"}, {"formula": "CaO", "space_group": "Fm-3m", "share_of_atoms": 0.286, "formation_energy_eV_per_atom": -3.293, "structure_is_from": "the Materials Project"}], "energy_above_that_mixture_meV_per_atom": -71}, "measured": ["Measured at an unlisted temperature: a = 9.094 Å, b = 2.960 Å and c = 10.639 Å (Hörkner and Müller-Buschbaum, Zeitschrift für Naturforschung B, 1976; COD 2002210). The relaxed volume is 0.2% larger. In the measured cell, the relaxed fractional coordinates put every atom within 0.03 Å of its measured place.", "The measured magnetic order is antiferromagnetic, in an incommensurate helical pattern (quoted by Arévalo‐López et al., Advanced Science, 2025).", "A real order can be non-collinear, or repeat over a longer distance than any of the few arrangements that are calculated.", "Measured: density 4.87 g/cm³ (β).", "Measured: formation enthalpy -1830 kJ/mol (298 K, thermochemical tables).", "Measured: volume 10.23 Å³/atom (diffraction)."], "notes_on_the_results": {"notes": ["Through its 8 O, Ca shares faces with 2 Ca and 2 Cr, edges with 5 Cr, and corners with 2 Ca and 8 Cr. Through its 6 O, Cr1 shares faces with 2 Ca, edges with 4 Cr, and corners with 6 Ca and 4 Cr (Cr–O–Cr 122 to 132°). Through its 6 O, Cr2 shares edges with 5 Ca and 4 Cr, and corners with 2 Ca and 4 Cr (Cr–O–Cr 122 to 132°).", "Another structure of this formula, a measured one (COD 2002204) in space group Pmmn, lies 12 meV per atom above the crystal.", "The relaxed crystal is itself among the listed phases, one from the Materials Project, and the Materials Project or the COD lists a sample in its space group.", "Occupations of the d shells' natural orbitals, out of 1 for each spin, with U = 1 eV on Cr: Cr1, majority 0.98 × 3, 0.31 × 2 and minority 0.24, 0.23, 0.10, 0.09 × 2; Cr2, majority 0.99, 0.98 × 2, 0.31, 0.30 and minority 0.24 × 2, 0.10, 0.09 × 2."]}, "run_times": {"relaxation_and_ground_state": ["The learned potential PET-OMat, first guess at the structure, which DFT may not use (28 atoms): 10 s on 4 vCPUs (AMD EPYC).", "r²SCAN+U single point, 15 runs (28 atoms): from 24 s to 95 s (both of those: 40 k-points, spin-polarised, light settings) on 4 vCPUs (AMD EPYC), summing to 11 min.", "r²SCAN+U single point, 46 runs (spin-polarised): from 10 s (28 atoms, 40 k-points, light settings) to 47 s (56 atoms, 80 k-points) on 16 vCPUs, summing to 15 min.", "r²SCAN+U relaxation, 3 runs (spin-polarised, 5 steps): from 16 s (28 atoms, 40 k-points) to 1.9 min (56 atoms, 24 k-points) on 16 vCPUs, summing to 2.9 min.", "r²SCAN+U single point with band energies, 3 runs (56 atoms, 80 k-points, spin-polarised): from 37 s (bands at 9 k-points) to 99 s (bands at 70 k-points) on 16 vCPUs (AMD EPYC), summing to 3.6 min.", "Together these used 6.5 vCPU-hours."]}}